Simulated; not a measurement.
{"formula": "Mg5Au2Ga", "space_group": "Pbam", "property": "plasma frequency and Fermi velocity", "method": {"name": "r²SCAN", "program": "The DFT code and BoltzTraP2 26.3.1", "known_error": "In our tests on 28 metals, its plasma frequencies missed the measured ones by 13% in the median and were mostly too high, most of all in the magnets Fe and FeSn, at 1.7 and 2.6 times the measured."}, "notes": ["BoltzTraP2 interpolated the bands from 5712 irreducible k-points. The sums over the Fermi surface are at 300 K, without spin–orbit coupling. The plasma frequency is Drude's, unscreened. All electrons are taken to have one mean free path λ, which isn't calculated. Correlations that make electrons heavier are left out."], "structure": {"cell": {"a": 5.889, "b": 11.294, "c": 4.457}, "sites": [["Mg", "2a", 0, 0, 0], ["Mg", "4g", 0.1146, 0.2648, 0], ["Mg", "4h", 0.1716, 0.6099, 0.5], ["Au", "4h", 0.1411, 0.8601, 0.5], ["Ga", "2c", 0, 0.5, 0]], "relaxed_in": "r²SCAN", "starting_structure": "a calculated one from the Alexandria database"}, "values": {"plasma_frequency_eV": 5.14, "rms_fermi_velocity_1e5_m_per_s": 8.6, "resistivity_times_mean_free_path_1e-16_ohm_m2": 16.9, "lowest_plasma_frequency_eV": 4.77, "highest_plasma_frequency_eV": 5.47, "resistivity_times_mean_free_path_along_best_axis_1e-16_ohm_m2": 15.6, "resistivity_times_mean_free_path_along_worst_axis_1e-16_ohm_m2": 19.8}, "ground_state": {"method": "r²SCAN", "program": "dft", "energy_above_hull_meV_per_atom": 39, "magnetic_order": "none"}, "notes_on_the_results": {"notes": ["The plasma frequency is 5.47 eV along c, 5.15 along a and 4.77 along b, with a root mean square of 5.14. On their own k-mesh, these sums have 0.25 states per eV and atom at the Fermi level.", "The resistivity times λ is 15.6 × 10⁻¹⁶ Ω m² along c, 16.1 along a and 19.8 along b, with a harmonic mean of 16.9."]}, "run_times": {"this_property": ["r²SCAN single point with band energies, 17 runs (16 atoms, 168 k-points): from 12 s (bands at 56 k-points) to 49 s (bands at 1,092 k-points) on 16 vCPUs, summing to 9.1 min.", "BoltzTraP2, band interpolation and Boltzmann transport, 5 runs (16 atoms): from 6 s (8 bands, 56 irreducible k-points) to 38 s (10 bands, 2,184 irreducible k-points) on 4 vCPUs (AMD EPYC), summing to 85 s.", "BoltzTraP2, band interpolation and Boltzmann transport (16 atoms, 10 bands, 5,712 irreducible k-points): 1.8 min on 32 vCPUs (Intel Xeon).", "Together these used 3.5 vCPU-hours."]}}